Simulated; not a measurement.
{"formula": "Li2GeF6", "space_group": "P321", "property": "band gap under pressure", "method": {"name": "r²SCAN, from cells of slightly less and more volume with the shape and atoms relaxed, at 0 K", "program": "dft", "known_error": "In our tests of r²SCAN on nine mostly stiff crystals without moments, the gap's dE/d ln V was on average 1.0 eV from the measured one and its dE/dP 7 meV per GPa, though a soft crystal's error per GPa can be many times that."}, "notes": ["The remaining notes are on the crystal's structure and ground state.", "The gap of a halide in r²SCAN is typically 25 to 35% too narrow, by our tests."], "structure": {"cell": {"a": 8.371, "c": 4.566}, "sites": [["Li", "3e", 0.3664, 0, 0], ["Li", "3f", 0.7012, 0, 0.5], ["Ge", "1a", 0, 0, 0], ["Ge", "2d", "1/3", "2/3", 0.4908], ["F", "6g", 0.0968, 0.2053, 0.2216], ["F", "6g", 0.1288, 0.5788, 0.2676], ["F", "6g", 0.2235, 0.4611, 0.7132]], "relaxed_in": "r²SCAN", "starting_structure": "a measured one from the Crystallography Open Database"}, "values": {"gap_slope_with_pressure_meV_per_GPa": 56.5, "gap_slope_with_log_volume_eV": -2.78, "least_direct_gap_slope_with_log_volume_eV": -2.84, "hydrostatic_bulk_modulus_GPa": 49.2}, "ground_state": {"method": "r²SCAN", "program": "dft", "energy_above_hull_meV_per_atom": 0, "band_gap_eV": 7.55, "magnetic_order": "none"}, "notes_on_the_results": {"notes": ["With 2% less and more volume (steps of 0.02 in ln V), and the shape and atoms relaxed, the pressure changes by +1.04 and −0.93 GPa, which is a bulk modulus of 49.2 GPa. Each 1% of volume changes a by 0.27% and c by 0.46%.", "The r²SCAN gap changes by +56 meV when squeezed and by −56 meV when stretched, so dE/d ln V is −2.78 eV and dE/dP is 56.5 meV per GPa.", "The least direct gap changes by +58 meV when squeezed and by −56 meV when stretched, so its dE/d ln V is −2.84 eV and its dE/dP is 57.6 meV per GPa."]}, "run_times": {"this_property": ["r²SCAN relaxation in a fixed cell, 5 runs (27 atoms, 180 k-points): from 17 s (2 steps) to 27 s (4 steps) on 16 vCPUs (Intel Xeon), summing to 1.9 min.", "r²SCAN single point with band energies, 3 runs (27 atoms, 36 k-points): from 12 s (bands at 25 k-points) to 12 s (bands at 24 k-points) on 4 vCPUs (AMD EPYC), summing to 36 s.", "Together these used 32 vCPU-minutes."]}}